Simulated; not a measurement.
{"formula": "LiAgIn2Te4", "space_group": "I-42m", "property": "refractive index and optical absorption", "method": {"name": "r²SCAN+rVV10 by independent particles, moved to HSE06's gap, without excitons, local fields, phonons or spin–orbit coupling", "program": "dft", "known_error": "In our tests on 54 crystals with direct gaps over 1.2 eV, it missed the refractive index measured below the gap by 3% on average, while Abbe numbers were about a quarter too high, and absorption near the edge was often only half the measured."}, "notes": ["If p, d or f levels of Te form a band edge, spin–orbit coupling mixes them, which can shrink the spread between polarisations.", "The onsets share the error of HSE06's gap. In our tests on 80 compounds of Cu or Ag, HSE06 missed the measured gap by 0.35 eV on average, and was usually too narrow.", "The remaining notes are on the crystal's structure and ground state.", "r²SCAN+rVV10 puts Cu's and Ag's filled d levels too high, so such a compound's gap is typically 0.6 to 1.1 eV too narrow, and can close.", "With spin–orbit coupling a gap in r²SCAN+rVV10 is usually too narrow, so it needn't be nearer the real one than the gap without."], "caution": "Some of these results are doubtful; see the notes after them.", "values": {"refractive_index_at_long_wavelengths": 2.77, "electronic_permittivity": 7.65, "refractive_index_at_589_nm": 3.19, "refractive_index_at_589_nm_by_polarisation": {"across c": 3.17, "along c": 3.23}, "birefringence_at_long_wavelengths": 0.065, "birefringence_at_589_nm": 0.066, "abbe_number": null, "onset_of_direct_absorption_at_1_per_μm_eV": 1.35, "onset_above_band_gap_eV": 0.08, "onset_of_direct_absorption_at_10_per_μm_eV": 2.27, "direct_absorption_at_589_nm_per_μm": 6.8, "efficiency_of_an_ideal_solar_cell_0.5_μm_thick_by_direct_absorption_percent": 30.1}, "structure": {"cell": {"a": 6.335, "c": 13.081}, "sites": [["Li", "2a", 0, 0, 0], ["Ag", "2b", 0, 0, 0.5], ["In", "4d", 0, 0.5, 0.25], ["Te", "8i", 0.2454, 0.2454, 0.1205]], "relaxed_in": "r²SCAN+rVV10", "starting_structure": "a calculated one from the Alexandria database"}, "ground_state": {"method": "r²SCAN+rVV10", "program": "dft", "energy_above_hull_meV_per_atom": 8, "magnetic_order": "none"}, "notes_on_the_results": {"notes": ["Every transition is moved up by 0.41 eV, which makes the least direct gap 1.27 eV, as in HSE06. That is also its band gap.", "The transition across r²SCAN+rVV10's least direct gap, at Γ, is allowed: its Kane energy 2|p|²/m is 3.27 eV, as a mean over polarisations (4.9 across c and 0.00 along c). That is summed over the 2 transitions within about 0.03 eV of the lowest.", "Some polarisation reaches 1 per μm at 1.31 eV, and at 1.48 eV all of them do, a spread of 0.17 eV. By axis, it is first reached at 1.31 eV across c and 1.48 eV along c.", "Up to 8 eV, the mean ε₂, smoothed by 0.1 eV, has peaks of 12 at 5.0 eV and 9.3 at 6.3 eV.", "Light of 589 nm lies above the direct gap, so the index there is the real part of a complex one, which we haven't tested and which can change fast with the wavelength. The mean index rises by 0.0904 from 656 to 486 nm, for an Abbe number of 24.2, which doesn't count, since the crystal absorbs at or near those wavelengths.", "Sunlight (AM1.5G) offers 36.6 mA/cm² above the band gap of 1.27 eV, of which a film 500 nm thick on a mirror, with no reflection at its front, absorbs 33.6. With only the radiative loss of a perfect absorber with that gap, a film's efficiency would be 30.1%.", "Spin–orbit coupling, which is left out, narrows the least direct gap by 0.26 eV, and may move the onsets by as much. The absorption at 589 nm could then be much stronger.", "The remaining notes are on the crystal's structure and ground state.", "Another structure of this formula, one from OQMD in space group I-4, lies 7 meV per atom below the crystal."]}, "run_times": {"this_property": ["HSE06 single point with band energies (8 atoms, 75 k-points, bands at 3 k-points): 43 s on 16 vCPUs (Intel Xeon).", "HSE06 single point (8 atoms, 75 k-points): 25 s on 16 vCPUs (Intel Xeon).", "r²SCAN+rVV10 single point with independent-particle optics (8 atoms, 147 k-points, 102 bands, k·p interpolation between the k-points): 83 s on 4 vCPUs (Intel Xeon).", "r²SCAN+rVV10 single point with independent-particle optics (8 atoms, 147 k-points, 1 k-point for the optics, 14 empty bands): 56 s on 4 vCPUs (Intel Xeon).", "Together these used 27 vCPU-minutes."]}}